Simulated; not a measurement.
{"formula": "MgNb4O10", "space_group": "P1", "property": "band gap under pressure", "method": {"name": "r²SCAN, from cells of slightly less and more volume with the shape and atoms relaxed, at 0 K", "program": "dft", "known_error": "In our tests of r²SCAN on nine mostly stiff crystals without moments, the gap's dE/d ln V was on average 1.0 eV from the measured one and its dE/dP 7 meV per GPa, though a soft crystal's error per GPa can be many times that."}, "caution": "Some of these results are doubtful; see the notes after them.", "values": {"gap_slope_with_pressure_meV_per_GPa": null, "gap_slope_with_log_volume_eV": null, "least_direct_gap_slope_with_log_volume_eV": null, "hydrostatic_bulk_modulus_GPa": 159}, "structure": {"cell": {"a": 5.039, "b": 5.611, "c": 6.912, "alpha": 76.69, "beta": 69.39, "gamma": 89.98}, "sites": [["Mg", "1a", 0, 0, 0], ["Nb", "1a", 0.1622, 0.4451, 0.622], ["Nb", "1a", 0.3569, 0.8457, 0.2815], ["Nb", "1a", 0.6344, 0.9206, 0.6842], ["Nb", "1a", 0.8945, 0.3805, 0.2152], ["O", "1a", 0.0092, 0.7988, 0.5482], ["O", "1a", 0.1009, 0.6856, 0.152], ["O", "1a", 0.1836, 0.1492, 0.1722], ["O", "1a", 0.3173, 0.1258, 0.7225], ["O", "1a", 0.4191, 0.6434, 0.7139], ["O", "1a", 0.5061, 0.4953, 0.3418], ["O", "1a", 0.6364, 0.0183, 0.3372], ["O", "1a", 0.6566, 0.893, 0.9549], ["O", "1a", 0.8968, 0.2857, 0.5336], ["O", "1a", 0.8963, 0.3755, 0.9439]], "relaxed_in": "r²SCAN", "starting_structure": "a calculated one from the Materials Project"}, "ground_state": {"method": "r²SCAN", "program": "dft", "energy_above_hull_meV_per_atom": 73, "band_gap_eV": 0.56, "magnetic_order": "none"}, "notes_on_the_results": {"notes": ["With 2% less and more volume (steps of 0.02 in ln V), and the shape and atoms relaxed, the pressure changes by +3.32 and −3.05 GPa, which is a bulk modulus of 159 GPa. Each 1% of volume changes a by 0.27%, b by 0.29% and c by 0.40%, and the angles too.", "The r²SCAN gap changes by +8 meV when squeezed and by +5 meV when stretched. Those make no single slope. The squeezed side alone gives a dE/d ln V of −0.40 eV and the stretched side 0.27, and neither counts as a result.", "The least direct gap changes by +4 meV when squeezed and by +8 meV when stretched. Those make no single slope. The squeezed side alone gives a dE/d ln V of −0.18 eV and the stretched side 0.39, and neither counts as a result.", "The remaining notes are on the crystal's structure and ground state.", "Learned potentials relaxed some other structures of this formula and put them higher, and DFT didn't calculate them, so one may still be lower.", "At its size, the gap in r²SCAN is typically 20 to 40% too narrow, by our tests, and can be under half the real one."]}, "run_times": {"this_property": ["r²SCAN relaxation in a fixed cell, 9 runs (15 atoms, 240 k-points): from 37 s (4 steps) to 72 s (6 steps) on 16 vCPUs (AMD EPYC), summing to 8.7 min.", "r²SCAN single point with band energies, 3 runs (15 atoms, bands at 111 k-points): from 15 s (144 k-points) to 20 s (128 k-points) on 16 vCPUs (AMD EPYC), summing to 54 s.", "Together these used 2.6 vCPU-hours."]}}